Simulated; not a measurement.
{"step": "Ti(N(CH3)2)2(NH2)* → Ti(N(CH3)2)2* + NH2*", "face": "TiN(100)", "about": "Part of a network of reactions for the thermal atomic layer deposition of TiN on itself. The slab was cut from the crystal at rev-vdW-DF2's lattice (a = 4.230 Å), and is 6.4 Å thick, with its lowest 50% of atoms held and N and Ti outermost. In rev-vdW-DF2 it had the lowest surface energy of 6 endings with the film's own formula, of 6 low-index faces that aren't polar, each in its smallest cell. In rev-vdW-DF2's tests of this slab with Cl, CO and an adatom, a finer k-mesh than the energies' moved an energy of adsorption by up to 0.03 eV (1.4%), a wider cell (where the site was the same) by 0.010 eV (0.5%), and more held layers by 0.12 eV (6.2%), where the percentages are of those energies' mean size. Its low work function can bring the program's warning of density in the vacuum, but 7.5 Å more vacuum moved the energies of NH₃, NH₂ and Br by under 0.001 eV (0.1% of their binding). Vibrations are taken on a rigid slab, so by the reduced mass the stretch of a bond to one of its N, other than H's, can be a quarter or more too low.", "method": "Plane-wave PAW DFT in our DFT code. rev-vdW-DF2 made the structures and vibrations, from starts that learned potentials proposed, and r²SCAN+rVV10, optB88-vdW and RPBE are single points on those structures. optB88-vdW is close kin to rev-vdW-DF2, so their agreement shows little, and RPBE has no dispersion, so it binds large fragments too weakly. A star marks what is adsorbed. Each fragment is alone in its cell on a clean face, where a film that grows is crowded and rough. Energies are electronic, with no zero-point energy unless they say so. The slab is Ti48N48, with its lowest 48 atoms held, in a cell of 1.07 nm² by 25 Å, with a dipole correction. Its k-mesh is 2×2 shifted for structures and 3×3 for energies, which are extrapolated from a Gaussian smearing of 0.2 eV. Each energy had a search for lower electronic states. rev-vdW-DF2's also tested for a magnet, and the other methods have spin only where it found one. Wavenumbers are with the slab held still, so by the reduced mass the stretch of a bond to one of its atoms is too low, by up to about half where that atom is much the lighter. Reactants and products are each at their lowest found, and apart, from runs that aren't among those timed here. Atoms count as bonded within 1.22 times the sum of their covalent radii plus 0.1 Å, and hollows of different stacking aren't told apart.", "search": "The learned potential PET-MAD began 18 scans and 40 guesses with the bonds half made, and refined the lowest, which it also tried at 24 other places. Another learned potential climbed from 32 copies of the lowest tops. DFT tried 4 of the lowest paths, and a lower one may exist. Moves between sites and conformers are taken to be faster than the step. One calculator jumped between all these structures, which is the likely cause of any warning on its trajectory's energy.", "known_errors": ["Against 15 barriers of small molecules on Ru, Rh, Ir and NiAl, derived from measurements (three are those of functionals that match molecular beams, one of them RPBE), the mean absolute error was 0.41 eV (46% of the mean size) in rev-vdW-DF2, 0.50 (55%) in r²SCAN+rVV10, 0.35 (39%) in optB88-vdW and 0.16 (18%) in RPBE. On average rev-vdW-DF2 put the 7 from the gas 0.56 eV (77%) too low, the 5 splittings on the surface 0.29 eV (31%) too low and the 3 recombinations 0.28 eV (22%) too high. In rev-vdW-DF2, 29 differences between them of over 0.2 eV (0.87 on average) were 58% off, and 86% had the right sign. So rev-vdW-DF2 missed our pass mark (0.2 eV and 25%, with differences under 50% off and 85% right in sign). RPBE met it. Trends between faces are barely tested. No measured case had a halogen, a precursor or a large ligand, or was on Mo or a silicide.", "In all 26 whole reactions that were checked against tabulated enthalpies (of metal halides, carbonyls and RuO₄), all four methods put the way from the gaseous precursor to the film too far uphill, by a mean 1.6 to 1.9 eV a molecule (47% to 57% of the mean size). Their spread doesn't show this error, and how it's shared among the steps is unknown.", "A random 162 steps were searched again on PET-MAD alone, about three times as hard and from another seed. In rev-vdW-DF2 its top was over 0.1 eV lower (about 14% of a typical barrier) in 24, and that much higher in 11. Only 10 of the lower ones were converged saddles that lead to the products, and those were at most 0.5 eV lower.", "As a test of the program alone, VASP made r²SCAN+rVV10 single points on the same structures for 1099 steps of smaller fragments without spin. Its barriers differed from our DFT code's by a mean 0.004 eV (0.6% of their mean size), and by at most 0.03."], "outcome": "The top is a saddle that was converged on DFT's forces, with a negative curvature along its mode. DFT relaxations from its two sides gave the structures before and after it. Those could stop at 0.05 eV/Å, so either may be a shelf and no true minimum.", "top_above_the_reactants_eV": {"rev-vdW-DF2": 1.4, "r²SCAN+rVV10": 1.34, "optB88-vdW": 1.38, "RPBE": 1.41, "range": "0.07 eV, 5% of their mean size (0.06 eV without RPBE)"}, "reaction_energy_eV": {"rev-vdW-DF2": 1.08, "r²SCAN+rVV10": 0.97, "optB88-vdW": 1.03, "RPBE": 0.87, "range": "0.21 eV, 21% of their mean size (0.11 eV without RPBE)", "signs": "agree"}, "rates": {"about": "By transition-state theory, at kT/h over the highest in free energy of the top and the two sides, with no tunnelling, diffusion or count of equivalent paths. Where two fragments meet, a constant is per site, and is to be multiplied by both coverages. The adsorbate's atoms vibrate harmonically on a rigid slab, with imaginary modes and those under 50 cm⁻¹ raised to that, which understates the entropy of what is loosely bound.", "°C": [200, 300, 400], "forward": {"rev-vdW-DF2_zero_point_change_to_the_top_eV": -0.01, "rev-vdW-DF2_prefactor_over_the_top_at_300_°C_per_s": "1.1e+12", "log10_rate_constant_per_s": {"rev-vdW-DF2": [-2.8, -0.2, 1.6], "r²SCAN+rVV10": [-2.1, 0.4, 2.1], "optB88-vdW": [-2.5, 0.0, 1.8], "RPBE": [-2.9, -0.3, 1.5], "range": [0.8, 0.7, 0.6], "range_without_RPBE": [0.7, 0.6, 0.5]}}, "backward": {"rev-vdW-DF2_zero_point_change_to_the_top_eV": 0.01, "rev-vdW-DF2_prefactor_over_the_top_at_300_°C_per_s": "4.1e+11", "log10_rate_constant_per_s": {"rev-vdW-DF2": [8.1, 8.7, 9.1], "r²SCAN+rVV10": [7.6, 8.2, 8.7], "optB88-vdW": [7.8, 8.4, 8.8], "RPBE": [5.8, 6.8, 7.4], "range": [2.3, 1.9, 1.7], "range_without_RPBE": [0.5, 0.5, 0.4]}}}, "in_rev-vdW-DF2": {"apart": {"Ti(N(CH3)2)2(NH2)*": "Ti to 1 N and 4 Ti; N to 1 Ti (×3)", "Ti(N(CH3)2)2*": "Ti to 1 N and 4 Ti; N to 1 Ti (×2)", "NH2*": "N to 1 Ti"}, "along_the_path": {"before": {"eV_against_the_top_on_the_structures_mesh": -1.46, "parting_Ti1–N20_Å": 2.01, "bonded": "Ti to 1 N and 4 Ti; N to 1 Ti (×3)"}, "top": {"eV_against_the_top_on_the_structures_mesh": 0.0, "parting_Ti1–N20_Å": 3.31, "bonded": "Ti to 1 N and 4 Ti; N to 1 Ti (×3)"}, "after": {"eV_against_the_top_on_the_structures_mesh": -0.08, "parting_Ti1–N20_Å": 3.7, "bonded": "Ti to 1 N and 4 Ti; N to 1 Ti (×2); N to 2 Ti"}}, "at_the_top": {"bonds_to_the_slab_Å": {"Ti1–N(s)": [1.88], "Ti1–Ti(s)": [2.8, 2.9, 2.93, 3.08], "N6–Ti(s)": [2.33], "N15–Ti(s)": [2.32], "N20–Ti(s)": [2.13]}, "own_bonds_Å": {"Ti1–N6": 2.07, "C2–N6": 1.47, "N6–C7": 1.47, "Ti1–N15": 2.05, "C11–N15": 1.46, "Ti1–C16": 2.51, "N15–C16": 1.46, "Ti1–H19": 2.15}, "bader_charge_e": -0.54, "bader_charges_e": {"Ti1": 1.37, "C2": 0.31, "N6": -1.18, "C7": 0.3, "C11": 0.33, "N15": -1.17, "C16": 0.26, "N20": -1.21}, "work_function_eV": {"clean": 3.17, "with_it": 2.81}, "d_band_centre_of_the_bonded_atoms_when_clean_eV": 0.79, "largest_move_of_a_slab_atom_Å": 0.24, "wavenumbers_cm-1": "103i 90 92 103 107 121 136 176 180 199 225 230 236 252 269 271 321 335 357 372 386 390 481 500 507 519 625 886 903 1025 1042 1061 1061 1102 1108 1111 1129 1202 1205 1341 1369 1381 1394 1412 1413 1425 1435 1437 1445 1451 1486 1493 2562 2818 2822 2849 2854 2876 2880 2890 2899 2978 2996 3023 3351 3451", "structure_Å": "Ti1 0.00 0.00 1.89; C2 -1.90 2.20 2.94; H3 -1.84 2.09 4.04; H4 -2.67 1.52 2.56; H5 -2.23 3.25 2.74; N6 -0.61 1.93 2.30; C7 0.40 2.81 2.92; H8 0.18 3.88 2.71; H9 0.42 2.69 4.02; H10 1.40 2.58 2.52; C11 -0.51 -3.14 2.87; H12 -1.47 -3.31 2.35; H13 -0.72 -2.97 3.94; H14 0.10 -4.06 2.79; N15 0.18 -2.00 2.28; C16 1.43 -1.74 3.00; H17 1.29 -1.75 4.09; H18 2.25 -2.43 2.73; H19 1.85 -0.73 2.68; N20 -3.06 -1.26 1.93; H21 -3.90 -0.85 2.34; H22 -2.47 -1.60 2.70; Ti(s) -0.67 2.13 -0.01; Ti(s) -2.42 -0.49 0.04; Ti(s) 0.22 -2.16 -0.04; Ti(s) 1.94 0.44 -0.09; N(s) -0.24 -0.01 0.02"}}, "run_times": ["a search for a fragment's poses with the learned potential PET-MAD (118 atoms): 749 s on 16 vCPUs (AMD EPYC).", "a search for a step's saddles with the learned potential PET-MAD (118 atoms): 1,925 s on 16 vCPUs (Intel Xeon).", "rev-vdW-DF2 search for a saddle and its ends in our DFT code, with the learned potential PET-MAD choosing the steps, 2 runs (118 atoms): 1,216 to 1,353 s each on 16 vCPUs (AMD EPYC).", "rev-vdW-DF2 relaxation of a slab in our DFT code (96 atoms): 72 s on 16 vCPUs (Intel Xeon).", "rev-vdW-DF2 single point on a slab in our DFT code, with a search for lower electronic states, 3 runs (96 to 118 atoms): 53 to 520 s each on 16 vCPUs (AMD EPYC, Intel Xeon).", "r²SCAN+rVV10 single point on a slab in our DFT code, with a search for lower electronic states, 2 runs (96 to 118 atoms): 141 to 194 s each on 16 vCPUs (AMD EPYC).", "optB88-vdW single point on a slab in our DFT code, with a search for lower electronic states, 2 runs (96 to 118 atoms): 53 to 66 s each on 16 vCPUs (AMD EPYC).", "RPBE single point on a slab in our DFT code, with a search for lower electronic states, 2 runs (96 to 118 atoms): 58 to 125 s each on 16 vCPUs (AMD EPYC, Intel Xeon).", "searches for saddles and their ends with a learned potential, and not DFT (118 atoms): 22 s on one shared H100.", "rev-vdW-DF2 force constants of an adsorbate by finite differences in our DFT code, 4 runs (118 atoms): 906 to 1,344 s each on 16 vCPUs (AMD EPYC, Intel Xeon)."]}